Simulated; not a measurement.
{"formula": "C11H17Cl3O4", "space_group": "P2_1", "property": "band gap", "method": {"name": "HSE06, without phonons or spin–orbit coupling, but for the values that name the coupling", "program": "dft", "known_error": "In our tests on crystals of molecules or rare-gas atoms, HSE06's gap was 2 to 4.6 eV narrower than our G₀W₀'s and 3.8 narrower than one measured band gap, though 0.3 above one edge of absorption."}, "notes": ["HSE06's band edges were sought on its k-mesh, at points where the ground state's bands lie at or near their edges, and where its own levels pointed to a narrower gap. So a place that symmetry doesn't fix is usually taken from those bands, and is only rough.", "Coordinates of k are in the reciprocal axes of the conventional cell."], "structure": {"cell": {"a": 10.04, "b": 6.044, "c": 11.103, "beta": 93.81}, "sites": [["C", "2a", 0.014, 0.0193, 0.2847], ["C", "2a", 0.1187, 0.7149, 0.1589], ["C", "2a", 0.1387, 0.8355, 0.0429], ["C", "2a", 0.1322, 0.8686, 0.27], ["C", "2a", 0.1596, 0.7044, 0.374], ["C", "2a", 0.212, 0.5142, 0.1899], ["C", "2a", 0.263, 0.52, 0.9775], ["C", "2a", 0.2597, 0.5468, 0.3233], ["C", "2a", 0.2889, 0.1849, 0.6187], ["C", "2a", 0.3247, 0.5, 0.1049], ["C", "2a", 0.4059, 0.2878, 0.1203], ["H", "2a", 0.0072, 0.6181, 0.7964], ["H", "2a", -0.0019, 0.6181, 0.5419], ["H", "2a", 0.0153, 0.656, 0.1479], ["H", "2a", 0.0745, 0.4204, 0.7006], ["H", "2a", 0.0412, 0.4351, 0.381], ["H", "2a", 0.1538, 0.3617, 0.178], ["H", "2a", 0.1848, 0.3957, 0.9598], ["H", "2a", 0.2216, 0.9721, 0.2656], ["H", "2a", 0.1931, 0.1912, 0.5671], ["H", "2a", 0.1988, 0.7865, 0.4565], ["H", "2a", 0.2698, 0.392, 0.3736], ["H", "2a", 0.3362, 0.504, 0.9098], ["H", "2a", 0.3443, 0.1445, 0.0937], ["H", "2a", 0.3574, 0.6276, 0.3297], ["H", "2a", 0.3917, 0.6426, 0.1219], ["H", "2a", 0.4438, 0.2662, 0.2141], ["H", "2a", 0.4916, 0.2915, 0.0646], ["O", "2a", 0.0421, 0.1675, 0.3836], ["O", "2a", 0.0381, 0.5952, 0.4007], ["O", "2a", 0.0959, 0.0209, 0.0226], ["O", "2a", 0.2059, 0.7379, 0.9569], ["Cl", "2a", 0.2682, 0.0357, 0.7525], ["Cl", "2a", 0.3402, 0.4621, 0.6505], ["Cl", "2a", 0.4049, 0.0532, 0.5287]], "relaxed_in": "r²SCAN+rVV10", "starting_structure": "a measured one from the Crystallography Open Database"}, "values": {"band_gap_eV": 5.73, "gap_type": "indirect", "valence_top_at": "zone-boundary point k = (0.5, 0, −0.5)", "conduction_bottom_at": "near k = (0.07, 0.34, 0.46)", "least_direct_gap_eV": 5.81, "least_direct_gap_at": "near k = (0, 0.23, 0.5)", "band_gap_with_spin_orbit_eV": 5.72}, "ground_state": {"method": "r²SCAN+rVV10", "program": "dft", "energy_above_hull_meV_per_atom": 195, "band_gap_eV": 4.33, "magnetic_order": "none"}, "notes_on_the_results": {"notes": ["The gap with spin–orbit coupling is HSE06's, less the 0.01 eV that the coupling takes from the gap in r²SCAN on this structure.", "The remaining notes are on the crystal's structure and ground state.", "Its volume ends 6% smaller than in the measured structure from which it began. The calculation leaves out thermal and zero-point expansion."]}, "run_times": {"this_property": ["HSE06 single point with band energies (70 atoms, 12 k-points, bands at 9 k-points): 2.3 min on 32 vCPUs (Intel Xeon).", "r²SCAN single point, 2 runs (70 atoms): 15 s (16 k-points) and 42 s (60 k-points) on 16 vCPUs (Intel Xeon).", "r²SCAN single point with band energies, 3 runs (70 atoms, 16 k-points): from 15 s (bands at 15 k-points) to 76 s (bands at 45 k-points) on 16 vCPUs, summing to 2.3 min.", "r²SCAN+SOC single point with band energies (70 atoms, 16 k-points, with a search for the band edges over many further k-points): 4.5 min on 16 vCPUs (Intel Xeon).", "Together these used 3.3 vCPU-hours.", "Of these, the runs added for a study of the band edges with spin–orbit coupling (methods run: r²SCAN, r²SCAN+SOC) used 2.1 vCPU-hours.", "A calculation may also rest on runs that weren't added for it."]}}